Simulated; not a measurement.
{"material": "amorphous SiO₂/largely crystalline HfO₂ with an oxide layer of 75% Ti and 25% Sn", "family": "dipole layers between amorphous silica and largely crystalline hafnia", "design": {"dopant": "Sn", "codopant": "Ti", "share": 75}, "added_cations_1e14_per_cm2": {"Sn": 1.81, "Ti": 5.44}, "method": "Learned potentials made this structure. NEP89 quenched the two films, and PET-MAD relaxed them, and then, with every mass set to 25 u, melted the middle of the stack at 5000 K, held it at 3200 K for 4.5 ps, cooled it to 1400 K in 9 ps and then to 100 K, and relaxed it. r²SCAN at 500 eV (PAW, Γ point, dipole correction) then relaxed it for up to 12 steps, towards 0.12 eV/Å. Atoms tagged 0 stayed where the potentials put them, and those tagged 2 moved as one body. The undoped stacks' and crystalline oxides' values were calculated beforehand in the DFT code, with the same PAW files. A threshold shift is the vacuum step of a blank, which is the same stack with a layer of HfO₂, less this stack's.", "check_against_measurements": "This method missed its check: for six elements, differences between mean shifts were 0.32 V off, where 0.25 was allowed and predicting no change gives 0.44. That supports a large change's direction, and not its size. The other quantities are unchecked. No measured shift was compared for Sn. Measured with Ti alone, in other stacks: about +0.25 V for 1 nm of its oxide (Maeng et al., Applied Physics Letters 96, 082905, 2010).", "limits": "There is no silicon channel, gate metal or fixed charge, and the layer was put at the interface by hand. The potentials have no explicit long-range electrostatics. PET-MAD's energies favour large dipoles more than r²SCAN's do, so it probably exaggerates differences between layers. The slab's free faces can set its gap. The melt's height is fixed by an assumed volume for each oxide, which the added thickness mostly repeats.", "note": "This is one small glass. Its step scatters from glass to glass by 0.6 to 1.2 V, depending on the layer, so only the mean of many is a prediction. A state's shares are as the DFT code divides it among the atoms, and another division would give other shares.", "zero_of_the_shifts": "The blank only adds HfO₂ to HfO₂, which should shift nothing, yet its vacuum step lies 0.26 ± 0.05 V from that of the stack with no layer, for an unknown cause. So the zero of these shifts is unsure by about that much, and those from the blank were mostly more negative than the measured ones. This layer's mean shift is negative from the blank and positive from the stack with no layer, so the calculation doesn't show which way it moves a threshold.", "threshold_shift_of_all_cells_V": {"mean": -0.15, "standard_error": 0.065, "cells": 123, "mean_from_the_stack_with_no_layer": 0.126}, "r2SCAN": {"vacuum_step_hafnia_less_silica_eV": -1.976, "slab_gap_eV": 3.231, "highest_filled_state_shares": {"O": 0.94, "Si": 0.0, "Hf": 0.02, "Sn": 0.0, "Ti": 0.03}, "lowest_empty_state_shares": {"O": 0.19, "Si": 0.0, "Hf": 0.03, "Sn": 0.0, "Ti": 0.78}, "threshold_shift_V": 0.805, "largest_force_left_eV_per_angstrom": 0.119, "dopants": {"Sn": {"effective_coordination_number": 4.42, "oxygen_bond_angstrom": 1.972, "share_of_its_oxygens_on_Si": 0.56, "share_of_its_oxygens_on_Hf": 0.44}, "Ti": {"effective_coordination_number": 4.12, "oxygen_bond_angstrom": 1.854, "share_of_its_oxygens_on_Si": 0.2, "share_of_its_oxygens_on_Hf": 0.55}}, "Si_O_Si_bridges": 42, "oxygens_on_one_Si": 13, "O_O_bonds": 0}, "structure_from_the_learned_potentials": {"cell_angstrom": [10.5, 10.5, 29.0], "elements": "O O O O O Si Si O O O O O O O Si O O Si O O O Si Si Si Si O O Si O O O Si O Si O O O O O O O Si O O O Si O Si O O Si Si O O Si O Si O O Si Si O O O Si O Si O O Si O Si Hf Hf Hf Hf Hf O O O O Hf O O Hf O Hf Hf Hf O O O O Hf O Hf O O O O O O O O O O O O O O O Hf Hf O Hf O Hf O O O Hf O Hf O O O O Hf O Hf O Hf Hf Hf O O O O O O O O O Hf O O O Sn O O O Ti O O O Ti Ti Ti Sn Ti O O O O O O Ti O", "tags": "111011110011111000011110100010110000011011011000010000010010110001100001212121212122212122111222111222212211211212212212111122111111212212212211111111111111111111111111", "positions_angstrom": [[6.389, 10.319, 19.478], [2.562, 8.826, 10.785], [2.166, 4.903, 10.104], [6.349, 4.383, 5.766], [6.814, 9.069, 9.165], [3.09, 9.672, 12.097], [1.627, 3.909, 11.276], [6.195, 7.724, 11.773], [3.03, 7.819, 6.119], [0.044, 4.913, 8.497], [10.034, 0.219, 10.022], [8.027, 3.443, 12.21], [9.137, 9.301, 12.084], [6.245, 5.128, 11.557], [7.747, 6.325, 18.782], [4.617, 9.996, 6.287], [5.6, 1.878, 5.773], [1.66, 4.864, 8.553], [2.139, 3.711, 7.521], [2.15, 3.914, 16.291], [8.487, 6.652, 11.403], [6.526, 3.542, 11.52], [2.493, 9.341, 9.26], [7.954, 4.515, 6.031], [6.899, 6.487, 11.025], [3.749, 8.804, 8.468], [10.024, 2.492, 7.452], [2.183, 3.877, 5.9], [6.48, 2.986, 9.986], [4.959, 3.397, 7.846], [4.537, 4.385, 14.532], [9.43, 3.102, 11.443], [3.728, 3.622, 5.47], [8.817, 10.15, 6.167], [9.662, 0.844, 5.435], [1.021, 2.878, 5.305], [1.15, 9.013, 8.465], [4.68, 9.951, 11.989], [6.599, 6.501, 9.417], [2.187, 6.271, 7.958], [0.086, 4.204, 11.703], [2.681, 1.464, 10.416], [5.723, 0.973, 8.245], [9.793, 8.199, 9.853], [2.505, 0.447, 9.201], [6.803, 7.678, 8.318], [1.872, 5.429, 5.491], [10.202, 9.527, 8.949], [5.679, 7.827, 7.148], [2.556, 0.712, 11.861], [5.149, 3.364, 6.218], [10.038, 2.383, 5.824], [9.385, 9.998, 7.668], [8.171, 4.303, 7.646], [5.798, 0.552, 6.663], [4.095, 2.167, 10.07], [9.48, 3.697, 8.394], [8.848, 3.365, 5.284], [9.706, 1.606, 12.061], [4.233, 8.568, 6.953], [9.596, 7.844, 11.43], [9.148, 3.101, 9.849], [7.244, 10.468, 6.283], [8.555, 5.945, 5.514], [9.135, 7.288, 6.233], [1.494, 2.531, 10.41], [5.326, 2.367, 9.037], [8.223, 7.359, 7.592], [0.26, 7.228, 6.411], [1.817, 6.752, 6.446], [8.934, 8.699, 5.432], [9.101, 0.27, 11.362], [0.93, 1.456, 23.279], [5.274, 4.861, 19.588], [3.524, 3.206, 22.194], [2.416, 0.089, 18.334], [8.772, 6.706, 22.171], [6.389, 3.012, 19.804], [2.408, 4.955, 21.899], [5.295, 6.968, 15.439], [7.653, 4.957, 21.887], [5.195, 1.437, 19.441], [4.895, 3.21, 23.668], [7.337, 10.2, 23.704], [6.189, 1.454, 23.291], [8.827, 6.626, 20.051], [3.525, 6.708, 22.192], [9.379, 7.286, 16.443], [8.77, 10.206, 22.17], [2.081, 3.204, 23.716], [7.508, 7.245, 17.454], [0.934, 6.784, 19.917], [5.43, 2.764, 12.372], [6.19, 4.956, 23.288], [10.139, 3.206, 23.646], [0.934, 4.953, 23.281], [3.771, 1.584, 17.875], [8.165, 8.841, 15.769], [7.09, 4.849, 18.465], [4.934, 1.462, 21.709], [4.935, 8.456, 21.708], [7.338, 6.706, 23.702], [2.08, 6.706, 23.708], [2.375, 6.794, 16.661], [7.654, 8.455, 21.884], [10.182, 1.459, 21.69], [9.097, 1.2, 17.873], [9.274, 3.242, 19.795], [10.182, 8.46, 21.691], [9.374, 5.759, 17.935], [3.865, 10.255, 19.992], [6.191, 8.453, 23.286], [2.555, 6.649, 18.595], [7.338, 3.207, 23.704], [0.933, 8.457, 23.279], [4.815, 8.474, 17.811], [3.523, 10.209, 22.191], [4.894, 10.209, 23.663], [4.144, 5.051, 17.832], [2.079, 10.206, 23.712], [0.206, 8.679, 19.671], [3.908, 6.626, 20.079], [7.803, 2.898, 18.096], [9.176, 10.134, 20.115], [10.14, 6.707, 23.646], [4.894, 6.708, 23.668], [1.385, 2.122, 18.644], [5.381, 8.672, 19.664], [0.307, 7.38, 12.411], [3.828, 5.758, 15.792], [10.325, 3.494, 14.256], [10.345, 5.123, 19.572], [8.771, 3.207, 22.171], [10.169, 1.323, 19.579], [2.406, 1.458, 21.896], [10.182, 4.954, 21.693], [9.35, 1.055, 14.987], [2.409, 8.46, 21.898], [4.932, 4.961, 21.708], [6.852, 2.117, 14.674], [10.138, 10.212, 23.645], [7.653, 1.455, 21.893], [2.552, 3.702, 12.569], [9.826, 10.259, 16.34], [9.915, 8.628, 17.836], [1.624, 4.724, 18.778], [6.381, 6.799, 19.671], [6.21, 8.436, 16.327], [2.163, 6.003, 14.238], [10.251, 5.944, 15.259], [4.018, 1.755, 14.761], [5.567, 1.406, 15.695], [2.483, 8.899, 13.385], [6.23, 1.878, 17.478], [8.479, 3.452, 16.329], [1.228, 7.651, 13.97], [0.951, 4.65, 14.971], [4.06, 3.057, 13.515], [6.276, 9.505, 11.008], [8.66, 2.656, 14.732], [1.145, 10.471, 19.899], [5.626, 10.161, 15.624], [1.167, 0.123, 16.829], [0.158, 8.544, 15.205], [2.071, 8.602, 18.656], [7.496, 0.519, 11.179], [2.657, 3.283, 18.049], [3.802, 3.307, 19.876]]}, "structure_after_r2SCAN": {"cell_angstrom": [10.5, 10.5, 29.0], "elements": "O O O O O Si Si O O O O O O O Si O O Si O O O Si Si Si Si O O Si O O O Si O Si O O O O O O O Si O O O Si O Si O O Si Si O O Si O Si O O Si Si O O O Si O Si O O Si O Si Hf Hf Hf Hf Hf O O O O Hf O O Hf O Hf Hf Hf O O O O Hf O Hf O O O O O O O O O O O O O O O Hf Hf O Hf O Hf O O O Hf O Hf O O O O Hf O Hf O Hf Hf Hf O O O O O O O O O Hf O O O Sn O O O Ti O O O Ti Ti Ti Sn Ti O O O O O O Ti O", "tags": "111011110011111000011110100010110000011011011000010000010010110001100001212121212122212122111222111222212211211212212212111122111111212212212211111111111111111111111111", "positions_angstrom": [[6.309, 10.874, 19.351], [2.585, 8.883, 10.79], [2.168, 4.945, 10.098], [6.349, 4.383, 5.766], [6.826, 9.085, 9.136], [3.108, 9.769, 12.072], [1.565, 3.978, 11.25], [6.178, 7.818, 11.744], [3.03, 7.819, 6.119], [0.044, 4.913, 8.497], [10.06, 0.234, 10.01], [7.978, 3.484, 12.212], [9.016, 9.385, 12.04], [6.242, 5.204, 11.581], [7.671, 6.906, 18.509], [4.617, 9.996, 6.287], [5.6, 1.878, 5.773], [1.66, 4.864, 8.553], [2.139, 3.711, 7.521], [2.125, 4.38, 16.071], [8.472, 6.718, 11.471], [6.466, 3.612, 11.496], [2.494, 9.366, 9.253], [7.954, 4.515, 6.031], [6.896, 6.562, 11.042], [3.749, 8.804, 8.468], [10.024, 2.492, 7.452], [2.183, 3.877, 5.9], [6.457, 3.045, 9.974], [4.959, 3.397, 7.846], [4.573, 4.796, 14.367], [9.381, 3.14, 11.411], [3.728, 3.622, 5.47], [8.817, 10.15, 6.167], [9.662, 0.844, 5.435], [1.021, 2.878, 5.305], [1.15, 9.013, 8.465], [4.695, 10.059, 11.942], [6.618, 6.519, 9.434], [2.187, 6.271, 7.958], [0.011, 4.276, 11.605], [2.66, 1.507, 10.378], [5.723, 0.973, 8.245], [9.762, 8.221, 9.858], [2.484, 0.474, 9.173], [6.803, 7.678, 8.318], [1.872, 5.429, 5.491], [10.202, 9.527, 8.949], [5.679, 7.827, 7.148], [2.531, 0.781, 11.826], [5.149, 3.364, 6.218], [10.038, 2.383, 5.824], [9.385, 9.998, 7.668], [8.171, 4.303, 7.646], [5.798, 0.552, 6.663], [4.077, 2.189, 10.034], [9.48, 3.697, 8.394], [8.848, 3.365, 5.284], [9.698, 1.661, 12.012], [4.233, 8.568, 6.953], [9.555, 7.934, 11.444], [9.09, 3.095, 9.828], [7.244, 10.468, 6.283], [8.555, 5.945, 5.514], [9.135, 7.288, 6.233], [1.483, 2.589, 10.397], [5.324, 2.374, 9.03], [8.223, 7.359, 7.592], [0.26, 7.228, 6.411], [1.817, 6.752, 6.446], [8.934, 8.699, 5.432], [9.069, 0.345, 11.298], [0.834, 2.056, 23.006], [5.195, 5.467, 19.326], [3.428, 3.806, 21.921], [2.338, 0.644, 18.036], [8.676, 7.306, 21.898], [6.27, 3.617, 19.582], [2.312, 5.554, 21.626], [5.222, 7.5, 15.127], [7.557, 5.557, 21.614], [5.134, 1.99, 19.222], [4.799, 3.81, 23.395], [7.241, 10.8, 23.431], [6.093, 2.054, 23.018], [8.749, 7.234, 19.776], [3.429, 7.308, 21.919], [9.295, 7.823, 16.154], [8.674, 10.806, 21.897], [1.985, 3.803, 23.442], [7.415, 7.799, 17.169], [0.861, 7.366, 19.617], [5.309, 2.881, 12.302], [6.094, 5.556, 23.015], [10.043, 3.805, 23.373], [0.838, 5.553, 23.008], [3.732, 2.141, 17.606], [8.086, 9.325, 15.43], [7.008, 5.425, 18.243], [4.838, 2.062, 21.436], [4.839, 9.056, 21.434], [7.242, 7.306, 23.429], [1.984, 7.306, 23.435], [2.349, 7.376, 16.298], [7.558, 9.055, 21.61], [10.085, 2.059, 21.416], [9.047, 1.78, 17.63], [9.199, 3.826, 19.534], [10.086, 9.06, 21.418], [9.271, 6.332, 17.679], [3.759, 10.831, 19.712], [6.095, 9.053, 23.013], [2.464, 7.22, 18.259], [7.242, 3.807, 23.431], [0.837, 9.057, 23.006], [4.772, 9.118, 17.515], [3.427, 10.809, 21.918], [4.798, 10.809, 23.39], [4.073, 5.634, 17.568], [1.983, 10.806, 23.439], [0.099, 9.248, 19.388], [3.802, 7.244, 19.774], [7.733, 3.466, 17.888], [9.1, 10.724, 19.845], [10.044, 7.307, 23.372], [4.798, 7.307, 23.394], [1.346, 2.673, 18.421], [5.279, 9.237, 19.395], [0.302, 7.598, 12.422], [3.807, 6.236, 15.492], [10.158, 3.95, 14.153], [10.267, 5.716, 19.305], [8.675, 3.806, 21.898], [10.111, 1.897, 19.322], [2.31, 2.058, 21.623], [10.086, 5.554, 21.42], [9.038, 1.581, 14.81], [2.313, 9.059, 21.625], [4.836, 5.56, 21.435], [6.585, 2.769, 14.63], [10.042, 10.812, 23.372], [7.557, 2.055, 21.62], [2.4, 3.878, 12.61], [9.736, 10.798, 16.098], [9.772, 9.19, 17.568], [1.516, 5.303, 18.468], [6.302, 7.39, 19.403], [6.139, 8.955, 16.018], [2.208, 6.259, 14.002], [10.404, 6.492, 15.082], [3.822, 2.184, 14.752], [5.414, 1.901, 15.64], [2.524, 9.069, 13.404], [6.208, 2.325, 17.366], [8.333, 4.074, 16.137], [1.189, 7.92, 14.001], [0.942, 5.019, 14.746], [4.011, 3.401, 13.465], [6.274, 9.586, 10.95], [8.43, 3.206, 14.553], [1.063, 11.019, 19.6], [5.642, 10.698, 15.323], [1.07, 0.73, 16.543], [0.09, 9.063, 15.031], [1.959, 9.164, 18.313], [7.479, 0.621, 11.058], [2.61, 3.834, 17.852], [3.688, 3.903, 19.614]]}, "run_times": ["melt and quench of 2 cells with the learned potential PET-MAD, 64 runs (168 atoms): 2,200 to 5,316 s each on 4 vCPUs (AMD EPYC, Intel Xeon).", "r²SCAN relaxation, 128 runs (168 atoms): 105 to 1,274 s each on 16 vCPUs (AMD EPYC, Intel Xeon).", "HSE06 single point, 4 runs (168 atoms): 670 to 1,073 s each on 16 vCPUs (AMD EPYC, Intel Xeon)."]}